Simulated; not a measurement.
{"formula": "K2AgF4", "space_group": "P2_1/c", "property": "lattice thermal conductivity", "of": {"temperature_K": 300}, "method": {"name": "the phonons' Boltzmann equation with three-phonon, four-phonon and isotope scattering but none by spins, and wave-like tunnelling between branches, on forces from r²SCAN", "program": "The DFT code, phono3py 4.13 and FourPhonon 1.3, with our own scripts for the force constants", "known_error": "In our test of r²SCAN near 300 K on 7 crystals with such strongly damped phonons, it was typically a factor of 1.4 from the measured value, and mostly too low. None of those was a metal or a magnet, or held hydrogen."}, "notes": ["The crystal is taken as perfectly ordered, and any mixing of its elements on one kind of site, as in a solid solution, would usually lower the conductivity, and greatly if their masses differ widely.", "The conductivity is a mean over directions, for the perfect lattice as it is at 0 K, whether or not that survives to this temperature.", "The force constants were fitted to the forces in 100 randomly displaced supercells, with Born charges found by perturbation theory with PBEsol+U, on the crystal as relaxed in that, with a U of 5 eV on Ag.", "The forces are those of the ferromagnetic state that was calculated, at 0 K. Heat that the spins carry is left out, and so is their scattering of phonons. That scattering would lower the lattice's part, above all where the spins are disordered. In our test at 300 K, MnF₂, MnO and MnTe, and NiO and Fe₂O₃ with a U, came out at 0.7 to 1.4 times their measured conductivities, but Cr₂O₃ at 3.4 times.", "The strongest bonds set the cubic forces' share, which says little of a loosely held atom.", "The carriers' medians are weighted by the heat that each mode carries, and that of the free path needn't be the product of the other two. These medians follow whichever modes still carry the heat, so more scattering can raise them.", "Branches are counted from the lowest at each wavevector.", "The phonons' mesh has 585 wavevectors, and a listed mode's share of the heat is that of all its equivalent wavevectors together. The modes nearest Γ also stand for the longer waves that the mesh misses, so their shares, and those of the lowest frequencies, depend on the mesh.", "Tunnelling between branches is in the conductivity, and is left out of the shares of the heat and of the medians.", "An element's sites are numbered in the order in which the structure lists them.", "The heat capacity and the diffusivity too are the vibrations' alone.", "Wavevectors q are in the reciprocal axes of the conventional cell.", "The remaining notes are on the crystal's structure and ground state.", "r²SCAN can choose the wrong magnetic order, or give one to a crystal that really has none."], "caution": "Some of these results are doubtful; see the notes after them.", "structure": {"cell": {"a": 3.75, "b": 10.12, "c": 6.388, "beta": 91.57}, "sites": [["K", "4e", 0.4829, 0.1822, 0.5827], ["Ag", "2a", 0, 0, 0], ["F", "4e", 0.0136, 0.6904, 0.6271], ["F", "4e", 0.4072, 0.0536, 0.2198]], "relaxed_in": "r²SCAN", "starting_structure": "a calculated one from the Materials Project"}, "values": {"conductivity_W_per_m_K": 1.3, "conductivity_by_axis_W_per_m_K": {"a": 1.4, "b": 1.2, "c": 1.2}, "principal_conductivities_W_per_m_K": [0.96, 1.2, 1.7], "isotopically_pure_conductivity_W_per_m_K": 1.3, "conductivity_in_100_nm_grains_W_per_m_K": 1.1, "conductivity_by_axis_within_one_100_nm_grain_W_per_m_K": {"a": 1.2, "b": 1.1, "c": 1.1}, "frequency_below_which_heat_is_carried_in_100_nm_grains_cm-1": {"50%": 49, "90%": 158}, "percent_of_heat_by_the_lowest_three_branches_in_100_nm_grains": 60, "lattice_thermal_diffusivity_mm2_per_s": 0.59, "isochoric_heat_capacity_MJ_per_m3_K": 2.19, "heat_carriers": {"median_free_path_nm": 7.5, "median_speed_km_per_s": 1.9, "median_lifetime_ps": 3.6, "percent_of_heat_capacity_that_carries_half_the_heat": 1.3}, "frequency_below_which_heat_is_carried_cm-1": {"50%": 44, "90%": 144}, "percent_of_heat_by_frequency_cm-1": {"0 to 25": 26, "25 to 50": 32, "50 to 75": 19, "75 to 100": 6, "100 to 125": 5, "125 to 150": 3, "150 to 175": 2, "175 to 200": 1, "200 to 225": 1, "over 225": 5}, "percent_of_heat_by_branch": {"1": 23, "2": 23, "3": 19, "4": 6, "5": 5, "6": 2, "7 to 42": 22}, "modes_that_carry_the_most_heat": [{"branch": 1, "at": "q = (1/13, 0, 0)", "equivalent_wavevectors": 2, "frequency_cm-1": 13, "speed_km_per_s": 2.1, "lifetime_ps": 58, "percent_of_heat": 2.9}, {"branch": 3, "at": "q = (0, 0, 1/9)", "equivalent_wavevectors": 2, "frequency_cm-1": 24, "speed_km_per_s": 4.2, "lifetime_ps": 14, "percent_of_heat": 2.3}, {"branch": 3, "at": "q = (1/13, 0, 0)", "equivalent_wavevectors": 2, "frequency_cm-1": 25, "speed_km_per_s": 3.8, "lifetime_ps": 12, "percent_of_heat": 2.0}, {"branch": 3, "at": "q = (1/13, 1/5, 0)", "equivalent_wavevectors": 4, "frequency_cm-1": 34, "speed_km_per_s": 3.7, "lifetime_ps": 6.8, "percent_of_heat": 1.7}, {"branch": 3, "at": "q = (0, 1/5, 1/9)", "equivalent_wavevectors": 4, "frequency_cm-1": 34, "speed_km_per_s": 3.9, "lifetime_ps": 6.0, "percent_of_heat": 1.6}, {"branch": 3, "at": "q = (0, 1/5, 0)", "equivalent_wavevectors": 2, "frequency_cm-1": 24, "speed_km_per_s": 3.6, "lifetime_ps": 11, "percent_of_heat": 1.6}, {"branch": 1, "at": "q = (0, 1/5, 0)", "equivalent_wavevectors": 2, "frequency_cm-1": 12, "speed_km_per_s": 1.8, "lifetime_ps": 43, "percent_of_heat": 1.5}, {"branch": 2, "at": "q = (0, 1/5, 1/9)", "equivalent_wavevectors": 4, "frequency_cm-1": 19, "speed_km_per_s": 2.1, "lifetime_ps": 19, "percent_of_heat": 1.5}], "heat_capacity_weighted_anharmonic_linewidth_percent_of_frequency": 6.4, "cubic_forces_at_classical_thermal_displacements_percent_of_harmonic": 29, "four_phonon_percent_of_heat_carrying_phonons_scattering": 14, "tunnelling_percent_of_conductivity": 22}, "ground_state": {"method": "r²SCAN", "program": "dft", "energy_above_hull_meV_per_atom": 0, "magnetic_order": "ferromagnetic", "kind_of_order_is_decided_in_this_method": false}, "notes_on_the_results": {"notes": ["The direction of the lowest principal value lies 39° from c.", "The conductivity would be 14% higher without four-phonon scattering, and unchanged in the relaxation-time approximation.", "Our own correction for the longest sound waves, which phono3py's mesh samples poorly, gives 10% of the conductivity.", "The grains' walls are taken to scatter every phonon. The conductivity in grains includes 0.29 W/(m K) of tunnelling, which was calculated again with the walls' scattering added to the modes' widths. The values by axis within one grain include tunnelling.", "Tunnelling isn't calculated again for the mean values without four-phonon scattering and with one isotope of each element, but is held at 0.29 W/(m K).", "By the fitted force constants, the lowest optical mode at Γ is 53 cm⁻¹, moving the atoms mostly along a, with 68% of its kinetic energy on K and 32% on F (30% on F1); and the lowest mode of the waves that double the cell, at q = (0, 1/2, 0), is 29 cm⁻¹, with 37% of its kinetic energy on Ag, 34% on K and 29% on F (17% on F1 and 12% on F2). Under 40 cm⁻¹ the fit can be off by tens of cm⁻¹, and can hide a weak instability. A mode can be low because its atoms are heavy, so these shares needn't show which atom is held most loosely.", "At 300 K its phonons are strongly damped. Heat then also shifts their frequencies, which is left out, and can change the value by a third or more.", "A separate calculation of its harmonic spectrum, by frozen waves, found no imaginary mode at its own wavevectors.", "The remaining notes are on the crystal's structure and ground state.", "The magnetic order is undecided, since the lowest states are too close to rank with confidence.", "The gap depends on the order: in r²SCAN and on the same k-points, another state, with opposed spins and no net moment, has a gap that is 0.06 eV wider.", "Without a U, the gap in r²SCAN of a compound with moments on an open d shell can be several times too narrow."]}, "run_times": {"this_property": ["Drawing of randomly displaced supercells: 2 s on 4 vCPUs (AMD EPYC).", "r²SCAN single point, 104 runs (spin-polarised): from 13 s (42 atoms, 12 k-points) to 93 s (70 atoms, 24 k-points) on 16 vCPUs, summing to 49 min.", "PBEsol+U single point, 4 runs (14 atoms, spin-polarised): from 9 s (20 k-points, light settings) to 15 s (40 k-points) on 4 vCPUs (AMD EPYC), summing to 47 s.", "PBEsol+U single point (14 atoms, 160 k-points, spin-polarised): 15 s on 16 vCPUs (AMD EPYC).", "PBEsol+U search for the lowest filling of the orbitals, 2 runs (14 atoms, 12 k-points, spin-polarised, light settings): 6 to 30 s each on 4 vCPUs (AMD EPYC).", "PBEsol+U relaxation (14 atoms, 40 k-points, spin-polarised, 4 steps): 6 s on 16 vCPUs (AMD EPYC).", "PBEsol+U single point with band energies, 3 runs (14 atoms, 160 k-points, spin-polarised): from 13 s (bands at 20 k-points) to 19 s (bands at 109 k-points) on 16 vCPUs (AMD EPYC), summing to 50 s.", "PBEsol+U DFPT permittivity and Born charges with their ground state (14 atoms, 60 k-points, further k-points of its own for the field's response, spin-polarised): 35 s on 16 vCPUs (AMD EPYC).", "phono3py and FourPhonon, phonon Boltzmann transport with three-phonon scattering and randomly sampled four-phonon processes, after a fit of force constants to given forces (14 atoms, 585 three-phonon q-points): 6.8 min on 16 vCPUs (AMD EPYC).", "Together these used 16 vCPU-hours."]}}